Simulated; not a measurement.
{"formula": "Ca3Mg7Ir4", "space_group": "C2/m", "property": "relaxed structure and formation energy", "method": {"name": "r²SCAN", "program": "our DFT code", "known_error": "On alloys and other crystals with few anions or none in our tests, it missed measured formation enthalpies by 0.05 eV per atom and volumes by 1.5% on average. Its competing phases and elements may have used any of our builds. Put on one zero, their energies agreed within 0.13 meV per atom in nine of ten, but about one magnetic run in fifty ended in another state."}, "notes": ["A learned potential took the relaxation's first steps, and DFT finished it. No distortion of lower symmetry was looked for, except any that an order of spins or orbitals brings, so the crystal may be unstable against one.", "The values with spin–orbit coupling rest on a further run, with no atom moved. All the others leave it out. In our tests on six compounds, our DFT code and VASP differed by 0.01 eV per atom on average in the coupling's effect on the formation energy.", "The hull is built from a list of measured and predicted phases of these elements, in the same method. Most of those were relaxed by a learned potential and then loosely by DFT, which in a few left the potential's cell as it was.", "In our tests the cohesive energies of 22 transition metals missed by 0.4 eV per atom on average, and a compound carries its elements' errors in proportion.", "The states at the Fermi level are averaged over about 0.1 eV.", "A label such as Ca1 counts that element's sites, in the structure's order.", "The formation energy is relative to fcc Ca, hcp Mg and fcc Ir.", "Our list of phases has no other structure of this formula, so none was compared."], "values": {"formation_energy_eV_per_atom": -0.329, "energy_above_hull_meV_per_atom": 69, "cohesive_energy_eV_per_atom": 3.67, "band_gap_eV": 0.0, "states_at_fermi_level_per_eV_per_atom": 0.28, "unenhanced_sommerfeld_coefficient_mJ_per_K2_per_mol_of_atoms": 0.66, "density_g_per_cm3": 6.08, "volume_Å3_per_atom": 20.65, "magnetic_order": "none", "formation_energy_with_spin_orbit_eV_per_atom": -0.302, "band_gap_with_spin_orbit_eV": 0.0, "states_at_fermi_level_with_spin_orbit_per_eV_per_atom": 0.31, "dimensions_of_bonding": 3, "is_polar": false, "nearest_neighbours_Å": {"Mg–Ir": 2.6, "Ca–Ir": 2.97}, "neighbours": {"Ca1": "6 Ir (2 at 3.19 and 4 at 3.31 Å) and 10 Mg (4 at 3.47, 2 at 3.51 and 4 at 3.61 Å)", "Ca2": "4 Ir (2 at 2.97 and 2 at 3.10 Å) and 10 Mg at 3.14 to 3.65 Å", "Mg1": "2 Ir at 2.61 Å (180° apart), 6 Mg (4 at 3.25 and 2 at 3.28 Å) and 4 Ca at 3.34 Å [distorted cuboctahedron]", "Mg2": "3 Ir (2 at 2.67 and 1 at 2.69 Å), 5 Mg (2 at 2.98, 2 at 3.01 and 1 at 3.28 Å) and 4 Ca (1 at 3.17, 1 at 3.51 and 2 at 3.52 Å)", "Mg3": "4 Ir (1 at 2.71, 1 at 2.75 and 2 at 2.76 Å), 3 Mg (1 at 2.84 and 2 at 3.14 Å) and 5 Ca (2 at 3.14, 1 at 3.23 and 2 at 3.61 Å)", "Mg4": "3 Ir (1 at 2.60 and 2 at 2.63 Å), 5 Mg (1 at 2.84, 2 at 2.98 and 2 at 3.25 Å) and 4 Ca (1 at 3.39, 2 at 3.47 and 1 at 3.65 Å)", "Ir1": "6 Mg at 2.61 to 2.76 Å and 3 Ca (2 at 3.10 and 1 at 3.19 Å)", "Ir2": "5 Mg at 2.60 to 2.71 Å and 4 Ca (2 at 2.97 and 2 at 3.31 Å)"}, "shortest_distances_of_other_pairs_Å": {"Ca–Ca": 4.0}, "lowest_mixture_of_other_formulas": [{"formula": "CaMg2Ir", "space_group": "Pnma", "share_of_atoms": 0.743, "formation_energy_eV_per_atom": -0.392, "structure_is_by_analogy": true}, {"formula": "Mg3Ir", "space_group": "P6_3cm", "share_of_atoms": 0.171, "formation_energy_eV_per_atom": -0.35, "structure_is_from": "the Materials Project"}, {"formula": "CaIr2", "space_group": "P6_3/mmc", "share_of_atoms": 0.086, "formation_energy_eV_per_atom": -0.545, "structure_is_by_analogy": true}], "energy_above_that_mixture_meV_per_atom": 69}, "structure": {"cell": {"a": 16.059, "b": 4.311, "c": 10.284, "beta": 125.7}, "sites": [["Ca", "2a", 0, 0, 0], ["Ca", "4i", 0.3063, 0, 0.289], ["Mg", "2c", 0, 0, 0.5], ["Mg", "4i", 0.1697, 0, 0.4197], ["Mg", "4i", 0.3133, 0, 0.9814], ["Mg", "4i", 0.4877, 0, 0.7246], ["Ir", "4i", 0.1029, 0, 0.812], ["Ir", "4i", 0.3284, 0, 0.7321]], "relaxed_in": "r²SCAN", "before_relaxation": {"source": "a calculated one from the Alexandria database", "space_group": "C2/m", "cell": {"a": 16.169, "b": 4.345, "c": 10.35, "beta": 125.66}, "sites": [["Ca", "2a", 0, 0, 0], ["Ca", "4i", 0.3066, 0, 0.2892], ["Mg", "2c", 0, 0, 0.5], ["Mg", "4i", 0.1698, 0, 0.42], ["Mg", "4i", 0.3134, 0, 0.9811], ["Mg", "4i", 0.4878, 0, 0.724], ["Ir", "4i", 0.1032, 0, 0.8126], ["Ir", "4i", 0.3287, 0, 0.7326]]}}, "notes_on_the_results": {"notes": ["No moments survive from a start with parallel spins.", "Its electrons could fill whole bands, but these overlap the next by at least 1.20 eV."]}, "run_times": {"relaxation_and_ground_state": ["The learned potential PET-MAD, first guess at the structure, which DFT may not use (14 atoms): 10 s on 4 vCPUs (Intel Xeon).", "Our DFT code, r²SCAN single point, 2 runs (14 atoms): 15 s (120 k-points, light settings) and 21 s (40 k-points, spin-polarised) on 4 vCPUs (AMD EPYC).", "Our DFT code, r²SCAN single point, 2 runs (14 atoms): 12 s (120 k-points, spin-polarised, light settings) and 14 s (324 k-points) on 16 vCPUs.", "Our DFT code, r²SCAN relaxation (14 atoms, 135 k-points, 5 steps): 16 s on 16 vCPUs (AMD EPYC).", "Our DFT code, r²SCAN single point with band energies (14 atoms, 160 k-points, bands at 225 k-points): 17 s on 16 vCPUs (AMD EPYC).", "Our DFT code, r²SCAN single point with density of states (14 atoms, 81 k-points, 648-point k-mesh for the density of states): 13 s on 16 vCPUs (AMD EPYC).", "Our DFT code, r²SCAN+SOC single point with density of states (14 atoms, 81 k-points, 648-point k-mesh for the density of states): 1.9 min on 16 vCPUs (Intel Xeon).", "Together these used 52 vCPU-minutes."]}}